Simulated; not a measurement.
{"formula": "Cs2Pt(CO3)2", "space_group": "C2/m", "property": "orbital make-up of the electronic states", "method": {"name": "r²SCAN, with Löwdin's projections of the states", "program": "our DFT code", "known_error": "In our tests on 61 crystals, our DFT code and VASP agreed within 0.05 eV on a centre and 1 point on a share nine times in ten, but another choice of orbitals often changes a share by 10 to 60% of itself, and typically moves a centre by 0.1 eV, or by 0.3 for an early metal's d and 0.7 for a metal's p."}, "notes": ["Our DFT code projects the states on free atoms' orbitals, made orthogonal by Löwdin's method, and our own script averages over energy, so counts and shares are approximate.", "A shell's centre is the mean energy of the middle 80% of its filled states, over all its element's atoms, and its marks are the means around their 10% and 90% points. Its count includes its share of the bonds, so a formally empty shell has one too.", "What a shell has below the lowest energy that is counted, as in the 2s bands of N, O and F, is left out, so its count can be short.", "Energies are from the valence-band top, and states are counted down to −12 eV, or −17 for Cs 5p. A shell may have gaps between its marks, so its centre is a mean and needn't be a level. Weight in a distant band can pull a mark far out, and the centre too.", "The shares of the highest filled and the lowest empty state are means over any states that are degenerate with them. Those within 0.3 eV can differ, since a flatter band nearby can outweigh that state.", "The rest of the states lies in shells that aren't named, such as most elements' outer s, or in no orbital, as between the atoms. Most metals' empty p shells aren't projected on, so their neighbours' counts and shares take in part of that weight.", "The empty d shell of Cs isn't projected on, so the other atoms' shares take in part of that weight.", "These states are calculated without spin–orbit coupling, which would split Cs 5p and Pt 5d.", "The remaining notes are on the crystal's structure and ground state.", "In our tests on compounds of Rh, Ir, Pd, Pt or Au with oxygen or a halogen, the gap in r²SCAN was typically 30 to 50% narrower than HSE06's, which may itself be too wide."], "values": {"filled_shells": {"Cs 5p": {"electrons_per_atom": 6.0, "centre_eV": -7.51, "lower_mark_eV": -8.2, "upper_mark_eV": -6.4}, "Pt 5d": {"electrons_per_atom": 8.4, "centre_eV": -1.77, "lower_mark_eV": -6.0, "upper_mark_eV": -0.4}, "C 2p": {"electrons_per_atom": 1.4, "centre_eV": -7.25, "lower_mark_eV": -8.5, "upper_mark_eV": -5.2}, "O 2p": {"electrons_per_atom": 4.8, "centre_eV": -4.54, "lower_mark_eV": -8.7, "upper_mark_eV": -1.4}}, "shares_within_0.3_eV_of_the_valence_band_top_percent": {"Pt 5d": 53, "O 2p": 44, "the rest": 2}, "shares_within_0.3_eV_of_the_conduction_band_bottom_percent": {"Pt 5d": 55, "O 2p": 23, "C 2p": 11, "the rest": 11}, "shares_of_the_highest_filled_state_percent": {"Pt 5d": 52, "O 2p": 45, "the rest": 2}, "shares_of_the_lowest_empty_state_percent": {"Pt 5d": 56, "O 2p": 20, "C 2p": 11, "the rest": 12}}, "structure": {"cell": {"a": 12.711, "b": 5.085, "c": 6.764, "beta": 116.55}, "sites": [["Cs", "4i", 0.1903, 0, 0.7021], ["Pt", "2a", 0, 0, 0], ["C", "4i", 0.4996, 0, 0.7934], ["O", "4i", 0.3944, 0, 0.1602], ["O", "8j", 0.0631, 0.2834, 0.2372]], "relaxed_in": "r²SCAN", "starting_structure": "a calculated one from the Alexandria database"}, "ground_state": {"method": "r²SCAN", "program": "our DFT code", "energy_above_hull_meV_per_atom": 22, "magnetic_order": "none"}, "notes_on_the_results": {"notes": ["The highest energy at which Cs 5p holds most of the states is −7.17 eV, with no empty range between that and the next filled states."]}, "run_times": {"this_property": ["Our DFT code, r²SCAN single point with density of states (11 atoms, 144 k-points, 1,296-point k-mesh for the density of states): 29 s on 16 vCPUs (Intel Xeon)."]}}